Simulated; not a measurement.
{"pair": "B–Fe", "atomic_numbers": [5, 26], "series": ["Short-range repulsion between B and another atom", "Short-range repulsion between Fe and another atom"], "about": "The energy of two neutral atoms as they're pushed together, over that of the separate atoms in the same method. It sets how an ion scatters and slows in plasma etching, sputtering and implantation. Each value is that of the lowest electronic state found with the nuclei at rest. A real collision can be too fast to stay in that state, and can eject electrons, and in a solid the neighbours change the last few eV.", "method": "All-electron calculations in PySCF, spin-unrestricted, with scalar relativity (spin-free X2C), Gaussian nuclei, density fitting and no spin–orbit coupling. The basis is Dyall's uncontracted all-electron triple-zeta one, to which we added even-tempered diffuse functions, and d and f functions in its gaps. It has no counterpoise correction. Of the functionals, r²SCAN is the main one, and only ωB97M-V has a term for dispersion.", "search": "At each distance r²SCAN searched the spins and the numbers of filled σ, π, δ and φ orbitals, in the like double-zeta basis, with real orbitals and the symmetry C2v. It moved one electron at a time, tried the neighbouring distances' configurations and orbitals, and tried opposite spins on the two atoms. The other methods ranked up to twelve of its configurations within 2 eV of its lowest, in that basis. Its own lowest few and each of theirs were then run in the triple-zeta basis, where each method gives its lowest. They all start from r²SCAN's orbitals, so they can miss a state that it puts higher or lacks, as where Hartree–Fock would part the two spins further, or slide into another of the same symmetry. No solution's stability was tested, so one may be a saddle point, and too high. For each free atom, up to eight within 2 eV were run in every method. A d-block atom was also run from every high-spin filling of its s and d orbitals, and of their hybrids. Under about 100 eV, Hartree–Fock then made a like search of its own for the pair, and gives the lower of its two results. MP2 and CCSD(T) weren't run on that search's states.", "correlated_methods": "CCSD(T) is unrestricted MP2 in the triple-zeta basis, plus the difference between CCSD(T) and MP2 in the double-zeta one, without its highest empty orbitals. For the pair it's the lowest over the configurations that are lowest in r²SCAN, ωB97M-V or MP2. A run with an amplitude over 0.6 has broken down, and isn't counted, for the pair or for an atom. CCSD(T) also needs the same Hartree–Fock determinant in both bases. So under 100 eV it isn't given where a jump in the difference between their MP2 correlation energies suggests otherwise, as at about 0.2% of points. MP2 and CCSD(T) correlate all 31 electrons.", "formulas": "ZBL, Kr–C and Molière aren't calculations of this pair. They're the general screened Coulomb formulas that simulators of sputtering and implantation use, with the last two on Firsov's screening length, as in SDTrimSP's manual (Mutzke et al., report IPP 2019-02).", "numerical_checks": "A sample of 89 pairs was searched again, about twice as widely. Atoms with open d shells are the hardest to search, and there is one such atom in 39 of those pairs, and two in 14. Of the sample's 1845 distances, the second search was over 0.05 eV lower at 5 (at worst by 0.08 eV, for Mg–La at 2.2 Å, or 4% of its energy of 2.11 eV), and the first at 4 (at worst by 0.12 eV, for Br–Zr at 2 Å, or 7.1% of its energy of -1.67 eV). At 24 test geometries of 12 pairs, a much finer grid, exact integrals on the same density, and dropping fewer nearly dependent functions each moved r²SCAN's repulsion by at most 0.004 eV, and at most 0.7%.", "lab_check": "This sort of pair hasn't been checked against measurements, which we have only for pairs of noble gases. Pairs of noble gases missed our check against 26 curves of 14 pairs, which were fitted to the scattering of fast beams between 1954 and 1974, and mostly come from one review (Leonas, Sov. Phys. Usp. 15, 266 (1973)). At the middles of those curves, from 0.4 to 78 eV, r²SCAN's closest approach is off by a mean 5.4% (the mark was 5%, the signed mean is +3.7% and the worst 13%), CCSD(T)'s by 5.4% and the ZBL formula's by 9.7%. In its changes between pairs, of a mean 0.61 Å, r²SCAN is off by 21% (the mark was a third), with the right sign in 219 of the 222 over 0.1 Å.", "doubts": ["Some of these results are doubtful; see the notes after them."], "free_atoms_in_r²SCAN": {"B": {"spin": 1, "highest_filled_level_eV": -4.58}, "Fe": {"spin": 4, "highest_filled_level_eV": -4.53}}, "energies_eV": [{"distance_Å": 0.1, "r²SCAN": 9349.2, "LDA": 9342.7, "PBE0": 9348.7, "ωB97M-V": 9350.8, "Hartree–Fock": 9356.0, "MP2": 9348.2, "CCSD(T)": 9350.3, "ZBL": 9272.6, "Kr–C": 9504.5, "Molière": 9074.6}, {"distance_Å": 0.125, "r²SCAN": 6533.3, "LDA": 6526.1, "PBE0": 6532.8, "ωB97M-V": 6534.9, "Hartree–Fock": 6540.4, "MP2": 6532.9, "CCSD(T)": 6534.9, "ZBL": 6456.1, "Kr–C": 6624.8, "Molière": 6337.4}, {"distance_Å": 0.15, "r²SCAN": 4779.4, "LDA": 4772.3, "PBE0": 4779.1, "ωB97M-V": 4781.1, "Hartree–Fock": 4786.6, "MP2": 4779.6, "CCSD(T)": 4781.4, "ZBL": 4717.9, "Kr–C": 4853.5, "Molière": 4649.7}, {"distance_Å": 0.2, "r²SCAN": 2757.4, "LDA": 2751.3, "PBE0": 2757.1, "ωB97M-V": 2758.6, "Hartree–Fock": 2763.0, "MP2": 2757.0, "CCSD(T)": 2758.6, "ZBL": 2766.1, "Kr–C": 2873.7, "Molière": 2764.4}, {"distance_Å": 0.25, "r²SCAN": 1698.6, "LDA": 1693.4, "PBE0": 1698.5, "ωB97M-V": 1699.7, "Hartree–Fock": 1703.1, "MP2": 1697.7, "CCSD(T)": 1699.2, "ZBL": 1758.3, "Kr–C": 1853.1, "Molière": 1799.2}, {"distance_Å": 0.3, "r²SCAN": 1106.0, "LDA": 1101.2, "PBE0": 1105.9, "ωB97M-V": 1107.0, "Hartree–Fock": 1110.1, "MP2": 1104.8, "CCSD(T)": 1106.4, "ZBL": 1179.5, "Kr–C": 1263.0, "Molière": 1246.2}, {"distance_Å": 0.35, "r²SCAN": 756.8, "LDA": 752.2, "PBE0": 756.8, "ωB97M-V": 757.9, "Hartree–Fock": 761.0, "MP2": 755.8, "CCSD(T)": 757.4, "ZBL": 822.9, "Kr–C": 894.9, "Molière": 903.0}, {"distance_Å": 0.4, "r²SCAN": 539.6, "LDA": 535.1, "PBE0": 539.6, "ωB97M-V": 540.7, "Hartree–Fock": 544.1, "MP2": 538.8, "CCSD(T)": 540.4, "ZBL": 592.0, "Kr–C": 652.7, "Molière": 676.6}, {"distance_Å": 0.45, "r²SCAN": 395.1, "LDA": 390.8, "PBE0": 395.2, "ωB97M-V": 396.3, "Hartree–Fock": 400.3, "MP2": 394.6, "CCSD(T)": 396.4, "ZBL": 436.6, "Kr–C": 487.0, "Molière": 520.1}, {"distance_Å": 0.5, "r²SCAN": 292.0, "LDA": 287.9, "PBE0": 292.2, "ωB97M-V": 293.2, "Hartree–Fock": 297.8, "MP2": 291.7, "CCSD(T)": 293.6, "ZBL": 328.7, "Kr–C": 370.2, "Molière": 407.6}, {"distance_Å": 0.6, "r²SCAN": 158.7, "LDA": 154.8, "PBE0": 158.9, "ωB97M-V": 159.6, "Hartree–Fock": 164.8, "MP2": 158.1, "CCSD(T)": 160.1, "ZBL": 195.6, "Kr–C": 223.5, "Molière": 261.2}, {"distance_Å": 0.7, "r²SCAN": 86.51, "LDA": 82.78, "PBE0": 86.8, "ωB97M-V": 87.35, "Hartree–Fock": 93.09, "MP2": 85.73, "CCSD(T)": 87.81, "ZBL": 122.5, "Kr–C": 141.4, "Molière": 174.0}, {"distance_Å": 0.8, "r²SCAN": 48.16, "LDA": 44.69, "PBE0": 48.58, "ωB97M-V": 48.95, "Hartree–Fock": 53.93, "MP2": 46.9, "CCSD(T)": 49.47, "ZBL": 79.67, "Kr–C": 92.73, "Molière": 119.0}, {"distance_Å": 0.9, "r²SCAN": 26.34, "LDA": 23.72, "PBE0": 26.83, "ωB97M-V": 26.98, "Hartree–Fock": 32.76, "MP2": 25.17, "CCSD(T)": 27.61, "ZBL": 53.37, "Kr–C": 62.62, "Molière": 82.84}, {"distance_Å": 1.0, "r²SCAN": 13.97, "LDA": 11.54, "PBE0": 14.47, "ωB97M-V": 14.56, "Hartree–Fock": 20.08, "MP2": 12.63, "CCSD(T)": 15.15, "ZBL": 36.6, "Kr–C": 43.29, "Molière": 58.48}, {"distance_Å": 1.1, "r²SCAN": 6.85, "LDA": 4.554, "PBE0": 7.396, "ωB97M-V": 7.451, "Hartree–Fock": 12.8, "MP2": 5.871, "CCSD(T)": 7.997, "ZBL": 25.58, "Kr–C": 30.5, "Molière": 41.72}, {"distance_Å": 1.2, "r²SCAN": 2.645, "LDA": 0.441, "PBE0": 3.266, "ωB97M-V": 3.305, "Hartree–Fock": 8.374, "MP2": 2.957, "CCSD(T)": 3.84, "ZBL": 18.18, "Kr–C": 21.83, "Molière": 30.02}, {"distance_Å": 1.3, "r²SCAN": 0.169, "LDA": -1.961, "PBE0": 0.776, "ωB97M-V": 0.922, "Hartree–Fock": 5.483, "MP2": -1.998, "CCSD(T)": 1.196, "ZBL": 13.1, "Kr–C": 15.81, "Molière": 21.76}, {"distance_Å": 1.4, "r²SCAN": -1.378, "LDA": -3.278, "PBE0": -0.827, "ωB97M-V": -0.399, "Hartree–Fock": 3.544, "MP2": -3.938, "CCSD(T)": -0.256, "ZBL": 9.563, "Kr–C": 11.58, "Molière": 15.87}, {"distance_Å": 1.5, "r²SCAN": -2.314, "LDA": -4.089, "PBE0": -1.702, "ωB97M-V": -1.218, "Hartree–Fock": 2.251, "MP2": -0.081, "CCSD(T)": -1.204, "ZBL": 7.063, "Kr–C": 8.546, "Molière": 11.63}], "closest_approach": {"about": "The turning point of a head-on collision with that energy in the centre-of-mass frame, by interpolating each method's energies.", "values": [{"energy_eV": 1, "distance_Å": {"r²SCAN": 1.261, "LDA": 1.183, "PBE0": 1.289, "ωB97M-V": 1.296, "MP2": 1.237, "CCSD(T)": 1.311, "ZBL": 2.241, "Kr–C": 2.262, "Molière": 2.332}, "formulas'_errors_in_%_of_r²SCAN's_distance": {"ZBL": 77.8, "Kr–C": 79.4, "Molière": 85.0}, "of_the_methods_but_Hartree–Fock": {"spread_in_%_of_r²SCAN's_distance": 10.1, "against_ZBL": "all stop the atoms closer together"}}, {"energy_eV": 3, "distance_Å": {"r²SCAN": 1.189, "LDA": 1.132, "PBE0": 1.209, "ωB97M-V": 1.21, "Hartree–Fock": 1.437, "MP2": 1.199, "CCSD(T)": 1.227, "ZBL": 1.803, "Kr–C": 1.862, "Molière": 1.952}, "formulas'_errors_in_%_of_r²SCAN's_distance": {"ZBL": 51.6, "Kr–C": 56.6, "Molière": 64.1}, "of_the_methods_but_Hartree–Fock": {"spread_in_%_of_r²SCAN's_distance": 8.0, "against_ZBL": "all stop the atoms closer together"}}, {"energy_eV": 10, "distance_Å": {"r²SCAN": 1.049, "LDA": 1.018, "PBE0": 1.057, "ωB97M-V": 1.058, "Hartree–Fock": 1.158, "MP2": 1.031, "CCSD(T)": 1.066, "ZBL": 1.386, "Kr–C": 1.448, "Molière": 1.549}, "formulas'_errors_in_%_of_r²SCAN's_distance": {"ZBL": 32.1, "Kr–C": 38.0, "Molière": 47.7}, "of_the_methods_but_Hartree–Fock": {"spread_in_%_of_r²SCAN's_distance": 4.6, "against_ZBL": "all stop the atoms closer together"}}, {"energy_eV": 30, "distance_Å": {"r²SCAN": 0.879, "LDA": 0.864, "PBE0": 0.881, "ωB97M-V": 0.882, "Hartree–Fock": 0.918, "MP2": 0.872, "CCSD(T)": 0.886, "ZBL": 1.055, "Kr–C": 1.105, "Molière": 1.2}, "formulas'_errors_in_%_of_r²SCAN's_distance": {"ZBL": 20.0, "Kr–C": 25.7, "Molière": 36.6}, "of_the_methods_but_Hartree–Fock": {"spread_in_%_of_r²SCAN's_distance": 2.5, "against_ZBL": "all stop the atoms closer together"}}, {"energy_eV": 100, "distance_Å": {"r²SCAN": 0.676, "LDA": 0.67, "PBE0": 0.676, "ωB97M-V": 0.677, "Hartree–Fock": 0.687, "MP2": 0.675, "CCSD(T)": 0.678, "ZBL": 0.746, "Kr–C": 0.782, "Molière": 0.847}, "formulas'_errors_in_%_of_r²SCAN's_distance": {"ZBL": 10.4, "Kr–C": 15.6, "Molière": 25.4}, "of_the_methods_but_Hartree–Fock": {"spread_in_%_of_r²SCAN's_distance": 1.2, "against_ZBL": "all stop the atoms closer together"}}, {"energy_eV": 300, "distance_Å": {"r²SCAN": 0.4956, "LDA": 0.4933, "PBE0": 0.4957, "ωB97M-V": 0.4962, "Hartree–Fock": 0.4987, "MP2": 0.4954, "CCSD(T)": 0.4964, "ZBL": 0.517, "Kr–C": 0.54, "Molière": 0.568}, "formulas'_errors_in_%_of_r²SCAN's_distance": {"ZBL": 4.3, "Kr–C": 9.0, "Molière": 14.6}, "of_the_methods_but_Hartree–Fock": {"spread_in_%_of_r²SCAN's_distance": 0.6, "against_ZBL": "all stop the atoms closer together"}}, {"energy_eV": 1000, "distance_Å": {"r²SCAN": 0.3127, "LDA": 0.3121, "PBE0": 0.3127, "ωB97M-V": 0.3129, "Hartree–Fock": 0.3132, "MP2": 0.3126, "CCSD(T)": 0.3128, "ZBL": 0.3223, "Kr–C": 0.3334, "Molière": 0.3335}, "formulas'_errors_in_%_of_r²SCAN's_distance": {"ZBL": 3.1, "Kr–C": 6.6, "Molière": 6.6}, "of_the_methods_but_Hartree–Fock": {"spread_in_%_of_r²SCAN's_distance": 0.2, "against_ZBL": "all stop the atoms closer together"}}, {"energy_eV": 3000, "distance_Å": {"r²SCAN": 0.1918, "LDA": 0.1916, "PBE0": 0.1918, "ωB97M-V": 0.1919, "Hartree–Fock": 0.192, "MP2": 0.1918, "CCSD(T)": 0.1919, "ZBL": 0.1918, "Kr–C": 0.1955, "Molière": 0.1914}, "formulas'_errors_in_%_of_r²SCAN's_distance": {"ZBL": 0.0, "Kr–C": 1.9, "Molière": -0.2}, "of_the_methods_but_Hartree–Fock": {"spread_in_%_of_r²SCAN's_distance": 0.1, "against_ZBL": "they disagree on the sign"}}]}, "momentum_transfer_cross_section": {"about": "The classical scattering integral of 1 − cos θ over the impact area, at that energy in the centre-of-mass frame, by our own quadrature. A calculated curve counts only where it's positive, so the pair's attraction is left out. The nuclear stopping is the energy that the moving atom loses to one at rest, integrated over the impact area, and so is that area times half its loss in a head-on collision. It's for the elements' mean masses, and leaves out electronic stopping.", "values": [{"energy_eV": 100, "area_Å²": {"r²SCAN": 1.72, "LDA": 1.68, "PBE0": 1.72, "ωB97M-V": 1.73, "MP2": 1.71, "CCSD(T)": 1.73, "ZBL": 2.2, "Kr–C": 2.42, "Molière": 2.86}, "formulas'_errors_in_%_of_r²SCAN's_area": {"ZBL": 27.7, "Kr–C": 40.3, "Molière": 66.4}, "nuclear_stopping": {"B on Fe": {"energy_in_the_laboratory_eV": 119, "eV_Å²": {"r²SCAN": 55.8, "ZBL": 71.3}}, "Fe on B": {"energy_in_the_laboratory_eV": 617, "eV_Å²": {"r²SCAN": 288.0, "ZBL": 368.0}}}}, {"energy_eV": 300, "area_Å²": {"r²SCAN": 0.98, "LDA": 0.969, "PBE0": 0.98, "ωB97M-V": 0.982, "MP2": 0.979, "CCSD(T)": 0.983, "ZBL": 1.1, "Kr–C": 1.21, "Molière": 1.39}, "formulas'_errors_in_%_of_r²SCAN's_area": {"ZBL": 12.6, "Kr–C": 23.5, "Molière": 41.5}, "nuclear_stopping": {"B on Fe": {"energy_in_the_laboratory_eV": 358, "eV_Å²": {"r²SCAN": 95.3, "ZBL": 107.0}}, "Fe on B": {"energy_in_the_laboratory_eV": 1850, "eV_Å²": {"r²SCAN": 493.0, "ZBL": 555.0}}}}, {"energy_eV": 1000, "area_Å²": {"r²SCAN": 0.43, "LDA": 0.428, "PBE0": 0.43, "ωB97M-V": 0.431, "MP2": 0.43, "CCSD(T)": 0.431, "ZBL": 0.459, "Kr–C": 0.497, "Molière": 0.522}, "formulas'_errors_in_%_of_r²SCAN's_area": {"ZBL": 6.7, "Kr–C": 15.5, "Molière": 21.2}, "nuclear_stopping": {"B on Fe": {"energy_in_the_laboratory_eV": 1194, "eV_Å²": {"r²SCAN": 140.0, "ZBL": 149.0}}, "Fe on B": {"energy_in_the_laboratory_eV": 6166, "eV_Å²": {"r²SCAN": 721.0, "ZBL": 769.0}}}}, {"energy_eV": 3000, "area_Å²": {"r²SCAN": 0.174, "LDA": 0.173, "PBE0": 0.174, "ωB97M-V": 0.174, "MP2": 0.174, "CCSD(T)": 0.174, "ZBL": 0.178, "Kr–C": 0.188, "Molière": 0.185}, "formulas'_errors_in_%_of_r²SCAN's_area": {"ZBL": 2.8, "Kr–C": 8.5, "Molière": 6.6}, "nuclear_stopping": {"B on Fe": {"energy_in_the_laboratory_eV": 3581, "eV_Å²": {"r²SCAN": 169.0, "ZBL": 174.0}}, "Fe on B": {"energy_in_the_laboratory_eV": 18498, "eV_Å²": {"r²SCAN": 873.0, "ZBL": 897.0}}}}]}, "electronic_states": {"about": "In r²SCAN. The screening is the energy as a share of the bare nuclei's repulsion. The spin is the excess of electrons with one spin over those with the other, or 2S. Where S² is well over S(S + 1), the determinant mixes several spin states, and its spin needn't be the true ground state's. Other methods' spins are given where their lowest configuration's differs. A dipole is positive if the second atom's end is. The next configuration's energy is over the lowest's, and is given only where one that was run lies within 1 eV. It has to differ in its numbers of σ, π, δ or φ electrons, or of doubly filled orbitals.", "values": [{"distance_Å": 0.1, "screening": 0.499, "electrons": "15 σ, 12 π, 4 δ", "spin": 1, "S²": 0.75, "highest_filled_level_eV": -3.5, "dipole_D": -0.97, "next_configuration_eV": 0.94, "starts_tried": 5}, {"distance_Å": 0.125, "screening": 0.436, "electrons": "15 σ, 12 π, 4 δ", "spin": 1, "S²": 0.75, "highest_filled_level_eV": -3.33, "dipole_D": -1.15, "next_configuration_eV": 0.8, "starts_tried": 6}, {"distance_Å": 0.15, "screening": 0.383, "electrons": "15 σ, 12 π, 4 δ", "spin": 1, "S²": 0.75, "highest_filled_level_eV": -3.23, "dipole_D": -1.22, "next_configuration_eV": 0.73, "starts_tried": 6}, {"distance_Å": 0.2, "screening": 0.295, "electrons": "15 σ, 12 π, 4 δ", "spin": 1, "S²": 0.75, "highest_filled_level_eV": -3.12, "dipole_D": -1.29, "next_configuration_eV": 0.72, "starts_tried": 6}, {"distance_Å": 0.25, "screening": 0.227, "electrons": "15 σ, 12 π, 4 δ", "spin": 1, "S²": 0.75, "highest_filled_level_eV": -3.07, "dipole_D": -1.5, "next_configuration_eV": 0.83, "starts_tried": 6}, {"distance_Å": 0.3, "screening": 0.177, "electrons": "15 σ, 12 π, 4 δ", "spin": 1, "S²": 0.75, "highest_filled_level_eV": -3.03, "dipole_D": -1.86, "next_configuration_eV": 0.94, "starts_tried": 6}, {"distance_Å": 0.35, "screening": 0.142, "electrons": "15 σ, 12 π, 4 δ", "spin": 1, "S²": 0.75, "highest_filled_level_eV": -3.0, "dipole_D": -2.28, "starts_tried": 6}, {"distance_Å": 0.4, "screening": 0.115, "electrons": "15 σ, 12 π, 4 δ", "spin": 1, "S²": 0.75, "highest_filled_level_eV": -2.98, "dipole_D": -2.66, "starts_tried": 6}, {"distance_Å": 0.45, "screening": 0.095, "electrons": "15 σ, 12 π, 4 δ", "spin": 1, "S²": 0.75, "highest_filled_level_eV": -2.99, "dipole_D": -2.97, "starts_tried": 6}, {"distance_Å": 0.5, "screening": 0.078, "electrons": "15 σ, 12 π, 4 δ", "spin": 1, "S²": 0.75, "highest_filled_level_eV": -3.02, "dipole_D": -3.22, "starts_tried": 6}, {"distance_Å": 0.6, "screening": 0.0509, "electrons": "15 σ, 12 π, 4 δ", "spin": 1, "S²": 0.75, "highest_filled_level_eV": -3.13, "dipole_D": -3.43, "starts_tried": 11}, {"distance_Å": 0.7, "screening": 0.0324, "electrons": "15 σ, 12 π, 4 δ", "spin": 1, "S²": 0.75, "highest_filled_level_eV": -3.35, "dipole_D": -2.84, "starts_tried": 14}, {"distance_Å": 0.8, "screening": 0.0206, "electrons": "15 σ, 12 π, 4 δ", "spin": 1, "S²": 0.75, "highest_filled_level_eV": -3.04, "dipole_D": 0.35, "spin_in_other_methods": {"Hartree–Fock": 3}, "next_configuration_eV": 0.28, "starts_tried": 17}, {"distance_Å": 0.9, "screening": 0.0127, "electrons": "16 σ, 12 π, 3 δ", "spin": 1, "S²": 0.81, "highest_filled_level_eV": -3.97, "dipole_D": 1.24, "spin_in_other_methods": {"Hartree–Fock": 3}, "starts_tried": 17}, {"distance_Å": 1.0, "screening": 0.00747, "electrons": "16 σ, 12 π, 3 δ", "spin": 1, "S²": 0.76, "highest_filled_level_eV": -3.64, "dipole_D": 2.37, "spin_in_other_methods": {"Hartree–Fock": 3}, "starts_tried": 15}, {"distance_Å": 1.1, "screening": 0.00403, "electrons": "16 σ, 12 π, 3 δ", "spin": 1, "S²": 0.77, "highest_filled_level_eV": -3.42, "dipole_D": 2.99, "spin_in_other_methods": {"Hartree–Fock": 3}, "next_configuration_eV": 0.89, "starts_tried": 15}, {"distance_Å": 1.2, "screening": 0.0017, "electrons": "16 σ, 12 π, 3 δ", "spin": 1, "S²": 0.78, "highest_filled_level_eV": -3.34, "dipole_D": 3.4, "spin_in_other_methods": {"Hartree–Fock": 3}, "next_configuration_eV": 0.48, "starts_tried": 15}, {"distance_Å": 1.3, "screening": 0.000117, "electrons": "16 σ, 12 π, 3 δ", "spin": 1, "S²": 0.82, "highest_filled_level_eV": -3.31, "dipole_D": 3.7, "spin_in_other_methods": {"PBE0": 3, "Hartree–Fock": 3}, "next_configuration_eV": 0.14, "starts_tried": 19}, {"distance_Å": 1.4, "screening": -0.00103, "electrons": "17 σ, 12 π, 2 δ", "spin": 3, "S²": 3.88, "highest_filled_level_eV": -4.69, "dipole_D": 1.62, "spin_in_other_methods": {"LDA": 1, "MP2": 1}, "next_configuration_eV": 0.15, "starts_tried": 20}, {"distance_Å": 1.5, "screening": -0.00185, "electrons": "17 σ, 12 π, 2 δ", "spin": 3, "S²": 3.96, "highest_filled_level_eV": -4.81, "dipole_D": 1.93, "next_configuration_eV": 0.33, "starts_tried": 20}]}, "convergence_with_the_basis": [{"distance_Å": 0.2, "r²SCAN_eV": {"double_zeta": 2766.2, "triple_zeta": 2757.4, "quadruple_zeta": 2756.9}, "triple_over_quadruple_in_%": 0.0}, {"distance_Å": 0.5, "r²SCAN_eV": {"double_zeta": 296.1, "triple_zeta": 292.0, "quadruple_zeta": 291.7}, "triple_over_quadruple_in_%": 0.1}, {"distance_Å": 0.9, "r²SCAN_eV": {"double_zeta": 26.99, "triple_zeta": 26.34, "quadruple_zeta": 26.3}, "triple_over_quadruple_in_%": 0.2}, {"distance_Å": 1.2, "r²SCAN_eV": {"double_zeta": 2.877, "triple_zeta": 2.645, "quadruple_zeta": 2.615}, "triple_over_quadruple_in_%": 1.1}], "against_VASP": {"about": "How close VASP's PAW files can come. These are other runs than those above: r²SCAN without spin and with Fermi smearing of 0.3 eV, for the pair and its atoms, so that both codes treat spin and occupations alike. The values are free energies. VASP had its PBE-made files, a cubic box of 11 Å and the stated cutoff. Its error is against PySCF with all electrons, and includes those of its frozen cores, its overlapping spheres, its cutoff and its box, and that of PySCF's basis. The box's reached 3.5% in tests with Cs, at 3 eV. VASP's error is given as a percentage only where the all-electron repulsion is over 3 eV. A null is a run that didn't converge or finish, as VASP's may not where its spheres overlap far.", "values": [{"distance_Å": 0.6, "all_electrons_eV": 155.8, "VASP_eV": {"B and Fe at 400 eV": 122.4, "B and Fe_pv at 400 eV": 189.2, "B_h_GW and Fe_sv_GW at 900 eV": 91.17}, "error_in_%": {"B and Fe at 400 eV": -21.4, "B and Fe_pv at 400 eV": 21.4, "B_h_GW and Fe_sv_GW at 900 eV": -41.5}}, {"distance_Å": 0.7, "all_electrons_eV": 83.7, "VASP_eV": {"B and Fe at 400 eV": 72.6, "B and Fe_pv at 400 eV": 105.3, "B_h_GW and Fe_sv_GW at 900 eV": 52.51}, "error_in_%": {"B and Fe at 400 eV": -13.3, "B and Fe_pv at 400 eV": 25.8, "B_h_GW and Fe_sv_GW at 900 eV": -37.3}}, {"distance_Å": 0.8, "all_electrons_eV": 45.25, "VASP_eV": {"B and Fe at 400 eV": 42.43, "B and Fe_pv at 400 eV": 56.49, "B_h_GW and Fe_sv_GW at 900 eV": 31.93}, "error_in_%": {"B and Fe at 400 eV": -6.3, "B and Fe_pv at 400 eV": 24.8, "B_h_GW and Fe_sv_GW at 900 eV": -29.5}}, {"distance_Å": 0.9, "all_electrons_eV": 23.76, "VASP_eV": {"B and Fe at 400 eV": 23.62, "B and Fe_pv at 400 eV": 28.89, "B_h_GW and Fe_sv_GW at 900 eV": 19.17}, "error_in_%": {"B and Fe at 400 eV": -0.6, "B and Fe_pv at 400 eV": 21.6, "B_h_GW and Fe_sv_GW at 900 eV": -19.3}}, {"distance_Å": 1.0, "all_electrons_eV": 11.41, "VASP_eV": {"B and Fe at 400 eV": 12.09, "B and Fe_pv at 400 eV": 13.81, "B_h_GW and Fe_sv_GW at 900 eV": 10.18}, "error_in_%": {"B and Fe at 400 eV": 6.0, "B and Fe_pv at 400 eV": 21.1, "B_h_GW and Fe_sv_GW at 900 eV": -10.8}}, {"distance_Å": 1.1, "all_electrons_eV": 4.27, "VASP_eV": {"B and Fe at 400 eV": 5.064, "B and Fe_pv at 400 eV": 5.549, "B_h_GW and Fe_sv_GW at 900 eV": 4.015}, "error_in_%": {"B and Fe at 400 eV": 18.6, "B and Fe_pv at 400 eV": 30.0, "B_h_GW and Fe_sv_GW at 900 eV": -6.0}}, {"distance_Å": 1.2, "all_electrons_eV": 0.052, "VASP_eV": {"B and Fe at 400 eV": 0.727, "B and Fe_pv at 400 eV": 0.848, "B_h_GW and Fe_sv_GW at 900 eV": 0.008}}, {"distance_Å": 1.3, "all_electrons_eV": -2.431, "VASP_eV": {"B and Fe at 400 eV": -1.946, "B and Fe_pv at 400 eV": -1.917, "B_h_GW and Fe_sv_GW at 900 eV": -2.444}}, {"distance_Å": 1.4, "all_electrons_eV": -3.817, "VASP_eV": {"B and Fe at 400 eV": -3.514, "B and Fe_pv at 400 eV": -3.515, "B_h_GW and Fe_sv_GW at 900 eV": -3.825}}, {"distance_Å": 1.5, "all_electrons_eV": -4.489, "VASP_eV": {"B and Fe at 400 eV": -4.322, "B and Fe_pv at 400 eV": -4.327, "B_h_GW and Fe_sv_GW at 900 eV": -4.491}}, {"distance_Å": 1.6, "all_electrons_eV": -4.7, "VASP_eV": {"B and Fe at 400 eV": -4.615, "B and Fe_pv at 400 eV": -4.615, "B_h_GW and Fe_sv_GW at 900 eV": -4.699}}, {"distance_Å": 1.8, "all_electrons_eV": -4.403, "VASP_eV": {"B and Fe at 400 eV": -4.376, "B and Fe_pv at 400 eV": -4.366, "B_h_GW and Fe_sv_GW at 900 eV": -4.396}}]}, "notes_on_the_results": {"doubts": ["At 1, 1.1, 1.3, 1.4 Å MP2 is over 1.5 eV and over 10% from CCSD(T), so its second order isn't enough there."]}, "run_times": ["a free atom's levels in PySCF, in r²SCAN and then Hartree–Fock, to choose its frozen core, 2 runs (1 atoms): 2 to 9 s each on 16 vCPUs (AMD EPYC).", "all-electron runs of a free atom in PySCF: a search of its configurations in r²SCAN, and then LDA, PBE0, ωB97M-V, Hartree–Fock, MP2 and CCSD(T), 2 runs (1 atoms): 6 to 132 s each on 16 vCPUs (AMD EPYC).", "all-electron runs of the pair at each distance in PySCF: a search of its configurations in r²SCAN, and then LDA, PBE0, ωB97M-V, Hartree–Fock, MP2 and CCSD(T) (2 atoms): 2,863 s on 16 vCPUs (Intel Xeon).", "a search of the pair's configurations, in all-electron Hartree–Fock in PySCF (2 atoms): 718 s on 16 vCPUs (Intel Xeon).", "all-electron runs of a free atom in PySCF, from each high-spin filling of its s and d orbitals: r²SCAN, LDA, PBE0, ωB97M-V, Hartree–Fock, MP2 and CCSD(T) (1 atoms): 222 s on 16 vCPUs (Intel Xeon).", "all-electron r²SCAN single points without spin in PySCF, of the pair and its atoms (2 atoms): 85 s on 16 vCPUs (Intel Xeon)."]}